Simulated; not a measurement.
{"formula": "Bi6TiO8(PO4)2", "space_group": "C2", "property": "band gap under pressure", "method": {"name": "r²SCAN, from cells of slightly less and more volume with the shape and atoms relaxed, at 0 K", "program": "dft", "known_error": "In our tests of r²SCAN on nine mostly stiff crystals without moments, the gap's dE/d ln V was on average 1.0 eV from the measured one and its dE/dP 7 meV per GPa, though a soft crystal's error per GPa can be many times that."}, "notes": ["The slopes leave out spin–orbit coupling, which can change them."], "caution": "Some of these results are doubtful; see the notes after them.", "values": {"gap_slope_with_pressure_meV_per_GPa": null, "gap_slope_with_log_volume_eV": null, "least_direct_gap_slope_with_log_volume_eV": null, "hydrostatic_bulk_modulus_GPa": 58.4}, "structure": {"cell": {"a": 15.32, "b": 5.401, "c": 11.311, "beta": 132.47}, "sites": [["Bi", "4c", 0.0108, 0, 0.6779], ["Bi", "4c", 0.161, 0.4523, 0.9857], ["Bi", "4c", 0.1615, 0.4982, 0.6524], ["Ti", "2a", 0, 0.0185, 0], ["P", "4c", 0.1421, 0.5344, 0.2712], ["O", "2b", 0, 0.254, 0.5], ["O", "2b", 0, 0.7428, 0.5], ["O", "4c", 0.0671, 0.5187, 0.3156], ["O", "4c", 0.0878, 0.0715, 0.9439], ["O", "4c", 0.1017, 0.7726, 0.1633], ["O", "4c", 0.1143, 0.3101, 0.1638], ["O", "4c", 0.1681, 0.2652, 0.8178], ["O", "4c", 0.1725, 0.7612, 0.8224], ["O", "4c", 0.2253, 0.0567, 0.5912]], "relaxed_in": "r²SCAN", "starting_structure": "a calculated one from the Materials Project"}, "ground_state": {"method": "r²SCAN", "program": "dft", "energy_above_hull_meV_per_atom": 0, "band_gap_eV": 2.99, "band_gap_with_spin_orbit_eV": 2.99, "magnetic_order": "none"}, "notes_on_the_results": {"notes": ["With 2% less and more volume (steps of 0.02 in ln V), and the shape and atoms relaxed, the pressure changes by +1.29 and −1.04 GPa, which is a bulk modulus of 58.4 GPa. Each 1% of volume changes a by 0.47%, b by 0.26% and c by 0.48%, and the angles too.", "The r²SCAN gap changes by −40 meV when squeezed and by +29 meV when stretched. Those make no single slope. The squeezed side alone gives a dE/d ln V of 1.98 eV and the stretched side 1.44, and neither counts as a result.", "The least direct gap changes by −37 meV when squeezed and by +28 meV when stretched. Those make no single slope. The squeezed side alone gives a dE/d ln V of 1.83 eV and the stretched side 1.40, and neither counts as a result.", "The remaining notes are on the crystal's structure and ground state.", "Without spin–orbit coupling, a wide gap in r²SCAN of an oxide of Bi is typically within about 10% of the measured edge of absorption."]}, "run_times": {"this_property": ["r²SCAN relaxation in a fixed cell, 9 runs (25 atoms, 144 k-points): from 56 s (6 steps) to 1.7 min (8 steps) on 16 vCPUs (AMD EPYC), summing to 11 min.", "r²SCAN single point with band energies, 3 runs (25 atoms, 24 k-points): from 14 s (bands at 28 k-points) to 19 s (bands at 52 k-points) on 16 vCPUs (AMD EPYC), summing to 50 s.", "Together these used 3.2 vCPU-hours."]}}